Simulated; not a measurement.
{"formula": "Co3AuAl4", "space_group": "P4/mmm", "property": "relaxed structure and formation energy", "method": {"name": "r²SCAN", "program": "our DFT code", "known_error": "On magnetic metals in our tests, it missed measured formation enthalpies by 0.08 eV per atom and volumes by 2% on average. Its competing phases and elements may have used any of our builds. Put on one zero, their energies agreed within 0.13 meV per atom in nine of ten, but about one magnetic run in fifty ended in another state."}, "notes": ["A learned potential took the relaxation's first steps, and DFT finished it. No distortion of lower symmetry was looked for, except any that an order of spins or orbitals brings, so the crystal may be unstable against one.", "The values with spin–orbit coupling rest on a further run, with no atom moved and the spins started along c. All the others leave it out. In our tests on six compounds, our DFT code and VASP differed by 0.01 eV per atom on average in the coupling's effect on the formation energy.", "The hull is built from a list of measured and predicted phases of these elements, in the same method. Most of those were relaxed by a learned potential and then loosely by DFT, which in a few left the potential's cell as it was.", "In our tests the cohesive energies of 22 transition metals missed by 0.4 eV per atom on average, and a compound carries its elements' errors in proportion.", "The states at the Fermi level are averaged over about 0.1 eV.", "A label such as Co1 counts that element's sites, in the structure's order.", "The formation energy is relative to ferromagnetic fcc Co (lower in r²SCAN than its usual form), fcc Au and fcc Al.", "Our list of phases has no other structure of this formula, so none was compared.", "r²SCAN puts the magnetic metals Cr, Fe and Co too low in energy beside many of their compounds, so one that has been made can seem unstable, most of all where that element is among its competing phases. In our tests, the formation energies of CoSb, Co₂P, Zr₂Co, HfCo₂, FeGe, FeSi and Cr₃Si lay about 0.1 to 0.2 eV per atom above measured ones, but those of Pt's alloys with Cr or Fe (CrPt₃, FePt, FePt₃ and Fe₃Pt) lay about as far below.", "r²SCAN can give a metal moments that are too large, or that the real one lacks, and can choose the wrong order."], "structure": {"cell": {"a": 4.115, "c": 5.978}, "sites": [["Co", "1a", 0, 0, 0], ["Co", "1b", 0, 0, 0.5], ["Co", "1c", 0.5, 0.5, 0], ["Au", "1d", 0.5, 0.5, 0.5], ["Al", "4i", 0, 0.5, 0.2278]], "relaxed_in": "r²SCAN", "before_relaxation": {"source": "a calculated one from the Alexandria database", "space_group": "P4/mmm", "cell": {"a": 4.103, "c": 6.12}, "sites": [["Co", "1a", 0, 0, 0], ["Co", "1b", 0, 0, 0.5], ["Co", "1c", 0.5, 0.5, 0], ["Au", "1d", 0.5, 0.5, 0.5], ["Al", "4i", 0, 0.5, 0.2275]]}}, "values": {"formation_energy_eV_per_atom": -0.457, "energy_above_hull_meV_per_atom": 49, "cohesive_energy_eV_per_atom": 4.45, "band_gap_eV": 0.0, "states_at_fermi_level_per_eV_per_atom": 0.23, "unenhanced_sommerfeld_coefficient_mJ_per_K2_per_mol_of_atoms": 0.54, "density_g_per_cm3": 7.9, "volume_Å3_per_atom": 12.65, "magnetic_order": "ferromagnetic", "kind_of_order_is_decided_in_this_method": true, "net_moment_μB_per_formula_unit": 2.51, "formation_energy_with_spin_orbit_eV_per_atom": -0.468, "band_gap_with_spin_orbit_eV": 0.0, "states_at_fermi_level_with_spin_orbit_per_eV_per_atom": 0.24, "dimensions_of_bonding": 3, "is_polar": false, "nearest_neighbours_Å": {"Co–Al": 2.47, "Au–Al": 2.62}, "neighbours": {"Co1": "8 Al at 2.47 Å and 6 Co (4 at 2.91 and 2 at 2.99 Å)", "Co2": "8 Al at 2.62 Å, 4 Au at 2.91 Å and 2 Co at 2.99 Å", "Co3": "8 Al at 2.47 Å, 4 Co at 2.91 Å and 2 Au at 2.99 Å", "Au": "8 Al at 2.62 Å and 6 Co (4 at 2.91 and 2 at 2.99 Å)", "Al": "6 Co (4 at 2.47 and 2 at 2.62 Å), 2 Au at 2.62 Å and 5 Al (1 at 2.72 and 4 at 2.91 Å)"}, "lowest_mixture_of_other_formulas": [{"formula": "CoAl", "space_group": "Pm-3m", "share_of_atoms": 0.75, "formation_energy_eV_per_atom": -0.537, "structure_is_from": "the Materials Project"}, {"formula": "Au7Al4", "space_group": "P2_1/m", "share_of_atoms": 0.138, "formation_energy_eV_per_atom": -0.349, "structure_is_from": "our own calculations"}, {"formula": "AuAl2", "space_group": "Fm-3m", "share_of_atoms": 0.113, "formation_energy_eV_per_atom": -0.483, "structure_is_from": "the Materials Project"}], "energy_above_that_mixture_meV_per_atom": 49}, "run_times": {"relaxation_and_ground_state": ["The learned potential PET-OMat, first guess at the structure, which DFT may not use (8 atoms): 11 s on 4 vCPUs (AMD EPYC).", "Our DFT code, r²SCAN single point, 9 runs (8 atoms): from 7 s (490 k-points, light settings) to 28 s (490 k-points, spin-polarised, light settings) on 4 vCPUs (Intel Xeon), summing to 2.8 min.", "Our DFT code, r²SCAN single point, 9 runs (16 atoms, spin-polarised): from 9 s (250 k-points, light settings) to 42 s (245 k-points, light settings) on 16 vCPUs, summing to 3.1 min.", "Our DFT code, r²SCAN relaxation, 5 runs (spin-polarised): from 10 s (8 atoms, 384 k-points, 8 steps) to 20 s (16 atoms, 200 k-points, 6 steps) on 16 vCPUs, summing to 69 s.", "Our DFT code, r²SCAN single point with band energies (8 atoms, 864 k-points, bands at 207 k-points, spin-polarised): 10 s on 16 vCPUs (AMD EPYC).", "Our DFT code, r²SCAN single point with density of states (8 atoms, 245 k-points, 1,960-point k-mesh for the density of states, spin-polarised): 9 s on 16 vCPUs (AMD EPYC).", "Our DFT code, r²SCAN+SOC single point with density of states (8 atoms, 245 k-points, 1,960-point k-mesh for the density of states): 19 s on 16 vCPUs (AMD EPYC).", "Together these used 90 vCPU-minutes."]}}